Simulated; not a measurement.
{"formula": "Sr3Ag4Sn2", "space_group": "C2/m", "property": "optical response and colour of a metal", "method": {"name": "r²SCAN", "program": "dft", "known_error": "In our tests on 21 metals, its reflectance near 633 nm missed the measured one by 4 percentage points in the median, but by 19 to 28 in copper, TiN and AuAl₂, and in an earlier test by 38 in VN."}, "notes": ["The spectrum is that of independent particles, without local fields or spin–orbit coupling. The free electrons' damping isn't calculated, but taken as 0.1 eV. The transitions between bands are smeared by 0.1 eV, and their lifetimes, which would smooth peaks and dips, are left out.", "A reflectance is a flat surface's at normal incidence, and the colour is that of its mirror reflection in daylight. They and ε are means over polarisations. The film is free-standing and has that mean ε, and the sunlight is AM1.5G. The sphere is far smaller than the wavelength, and a value for a range is a mean over photon energy. The dip is the lowest clear local minimum from 390 to 750 nm, and its place is only rough.", "r²SCAN puts the filled d bands of Ag too high, so any transitions from them begin too low, in a true metal by some tenths of an eV.", "The lowest plasmon is taken as the first energy at which ε₁ rises through zero with an ε₂ under 2, or under 5 if that zero is sharp. The strongest peak of energy loss can lie far higher. Over 8 eV ε₁ often grazes zero, so the plasmon can be many eV wide, and another zero could have counted. Its energy hasn't been tested against measurement."], "structure": {"cell": {"a": 11.594, "b": 4.874, "c": 9.373, "beta": 110.79}, "sites": [["Sr", "2a", 0, 0, 0], ["Sr", "4i", 0.3544, 0, 0.3113], ["Ag", "4i", 0.0984, 0, 0.4262], ["Ag", "4i", 0.2776, 0, 0.9408], ["Sn", "4i", 0.3549, 0, 0.6882]], "relaxed_in": "r²SCAN", "starting_structure": "a calculated one from the Alexandria database"}, "values": {"unscreened_plasma_energy_of_free_electrons_eV": 3.19, "least_unscreened_plasma_energy_over_polarisations_eV": 2.21, "polarisation_of_plasmon_and_onset": "in the direction in which the crystal conducts best", "lowest_plasmon_eV": 10.64, "interband_onset_eV": null, "reflectance_percent": {"450 nm": 51, "550 nm": 57, "633 nm": 57, "650 nm": 55}, "permittivity_at_633_nm": {"ε1": -3.6, "ε2": 19}, "dip_in_reflectance": {"wavelength_nm": 720, "reflectance_percent": 53}, "interband_ε2": {"0.5 eV": 45, "0.75 eV": 33, "1 eV": 22, "1.25 eV": 19, "1.5 eV": 17, "2 eV": 18, "3 eV": 5.6, "5 eV": 4.5}, "plasmonic_quality_−ε1/ε2_at_633_nm": 0.19, "colour_CIELAB": {"L*": 80, "a*": -2, "b*": 6, "C*": 6}, "sunlight_absorbed_by_an_opaque_piece_percent": 44, "daylight_through_a_10_nm_film_percent": 32, "width_of_hyperbolic_range_eV": 0.0, "absorption_of_a_small_sphere_in_water_um2_per_um3": {"400 to 700 nm": 29, "700 to 1350 nm": 6.9}, "mean_interband_ε2_from_800_to_2500_nm": 26}, "ground_state": {"method": "r²SCAN", "program": "dft", "energy_above_hull_meV_per_atom": 68, "magnetic_order": "none"}, "notes_on_the_results": {"notes": ["The free electrons' plasma energy is 3.19 eV (3.9 along b, 3.2 at 4° from c and 2.2 nearly perpendicular to the bc plane). The plasmon is given for light polarised in the direction in which the crystal conducts best. That polarisation's ε₁ first rises through zero at 3.11 eV, but with an ε₂ of 5.3 that is too damped to count as a plasmon. The lowest zero that is sharp, or has little loss, is the plasmon at 10.64 eV.", "For light polarised in the direction in which the crystal conducts best, the ε₂ of the transitions between bands is already over 1 at 0.3 eV, the lowest energy that is looked at, so no onset is given. A clear window, in which it stays under 1 just above the plasmon, is looked for only where the plasmon lies under 5 eV.", "The absorption of a small sphere of it in water has no strong, clear peak between 0.5 and 5 eV, but rises to 92 μm² per μm³ by 5 eV. The sphere's plasmon needs ε₁ near −3.5 and a small ε₂.", "From 0.35 eV to 1.93 eV, ε₁ is negative for one polarisation and positive for another, and that is the widest of several such stretches. But to count as hyperbolic it has to be larger in size than ε₂ in both, and no such range is 0.05 eV wide. Within that stretch it comes nearest at 1.04 eV, where ε is −16 + 28i at 12° from c and 9.6 + 16i at 33° from a."]}, "run_times": {"this_property": ["r²SCAN single point with independent-particle optics (9 atoms, 240 k-points, 120-point k-mesh for the optics, 152 bands, k·p interpolation between the k-points): 2.7 min on 4 vCPUs (AMD EPYC)."]}}